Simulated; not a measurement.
{"formula": "LaZn2Al6", "space_group": "P4/mmm", "property": "plasma frequency and Fermi velocity", "method": {"name": "r²SCAN", "program": "The DFT code and BoltzTraP2 26.3.1", "known_error": "In our tests on 28 metals, its plasma frequencies missed the measured ones by 13% in the median and were mostly too high, most of all in the magnets Fe and FeSn, at 1.7 and 2.6 times the measured."}, "notes": ["BoltzTraP2 interpolated the bands from 5484 irreducible k-points. The sums over the Fermi surface are at 300 K, without spin–orbit coupling. The plasma frequency is Drude's, unscreened. All electrons are taken to have one mean free path λ, which isn't calculated. Correlations that make electrons heavier are left out."], "structure": {"cell": {"a": 4.113, "c": 9.675}, "sites": [["La", "1a", 0, 0, 0], ["Zn", "2h", 0.5, 0.5, 0.13], ["Al", "1b", 0, 0, 0.5], ["Al", "1d", 0.5, 0.5, 0.5], ["Al", "4i", 0, 0.5, 0.2951]], "relaxed_in": "r²SCAN", "starting_structure": "a calculated one from the Alexandria database"}, "values": {"plasma_frequency_eV": 5.77, "rms_fermi_velocity_1e5_m_per_s": 6.56, "resistivity_times_mean_free_path_1e-16_ohm_m2": 11.0, "lowest_plasma_frequency_eV": 4.19, "highest_plasma_frequency_eV": 6.41, "resistivity_times_mean_free_path_along_best_axis_1e-16_ohm_m2": 9.15, "resistivity_times_mean_free_path_along_worst_axis_1e-16_ohm_m2": 18.4}, "ground_state": {"method": "r²SCAN", "program": "dft", "energy_above_hull_meV_per_atom": 85, "magnetic_order": "none"}, "notes_on_the_results": {"notes": ["The plasma frequency is 6.41 eV in the ab plane and 4.19 along c, with a root mean square of 5.77. On their own k-mesh, these sums have 0.54 states per eV and atom at the Fermi level.", "The resistivity times λ is 9.15 × 10⁻¹⁶ Ω m² in the ab plane and 18.4 along c, with a harmonic mean of 11.0."]}, "run_times": {"this_property": ["r²SCAN single point with band energies (9 atoms, 256 k-points, bands at 56 k-points): 9 s on 4 vCPUs (AMD EPYC).", "r²SCAN single point with band energies, 12 runs (9 atoms, 256 k-points): from 6 s (bands at 135 k-points) to 62 s (bands at 2,023 k-points) on 16 vCPUs (AMD EPYC), summing to 3.2 min.", "BoltzTraP2, band interpolation and Boltzmann transport, 5 runs (9 atoms): from 7 s (7 bands, 56 irreducible k-points) to 49 s (7 bands, 2,023 irreducible k-points) on 4 vCPUs (AMD EPYC), summing to 1.7 min.", "BoltzTraP2, band interpolation and Boltzmann transport (9 atoms, 7 bands, 5,484 irreducible k-points): 2.2 min on 32 vCPUs (AMD EPYC).", "Together these used 2.1 vCPU-hours."]}}